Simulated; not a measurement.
{"formula": "In2CrBr8", "space_group": "C2/m", "property": "refractive index and optical absorption", "method": {"name": "r²SCAN+U+rVV10 by independent particles, moved to HSE06's gap, without excitons, local fields, phonons or spin–orbit coupling", "program": "dft", "known_error": "We have no test on magnets, and in our tests on 54 other crystals with direct gaps over 1.2 eV, it missed the refractive index measured below the gap by 3% on average."}, "notes": ["In a magnet one shift for all transitions is crude, and those within an ion's own shell, which colour many such crystals, are missing. Local fields would lower the index and the absorption most for light polarised perpendicular to its chains.", "Spin–orbit coupling, which is left out, may change the gap and this spectrum.", "The onsets share the error of HSE06's gap. In our tests on 44 magnetic insulators of 3d metals, HSE06 missed the measured gap, mostly an edge of absorption, by 0.7 eV on average, and was usually too wide.", "The remaining notes are on the crystal's structure and ground state.", "In our tests on five chlorides and bromides, the gap in r²SCAN with a U was up to 1.5 eV too narrow.", "r²SCAN+U+rVV10 can choose the wrong magnetic order, or give one to a crystal that really has none."], "caution": "The crystal's structure or ground state is in some doubt; see the notes after the results.", "values": {"refractive_index_at_long_wavelengths": 1.9, "electronic_permittivity": 3.63, "refractive_index_at_589_nm": 1.97, "refractive_index_at_589_nm_by_polarisation": {"along b": 1.89, "at 42° from a": 1.98, "at 43° from c": 2.02}, "birefringence_at_long_wavelengths": 0.114, "birefringence_at_589_nm": 0.13, "abbe_number": null, "onset_of_direct_absorption_at_1_per_μm_eV": 2.55, "onset_above_band_gap_eV": 0.0, "onset_of_direct_absorption_at_10_per_μm_eV": 4.71, "direct_absorption_at_589_nm_per_μm": 0, "efficiency_of_an_ideal_solar_cell_0.5_μm_thick_by_direct_absorption_percent": 6.8}, "structure": {"cell": {"a": 14.051, "b": 7.804, "c": 6.51, "beta": 89.28}, "sites": [["In", "4i", 0.1779, 0, 0.6055], ["Cr", "2a", 0, 0, 0], ["Br", "4i", 0.1814, 0, 0.2213], ["Br", "4i", 0.3437, 0, 0.7262], ["Br", "8j", 0.0715, 0.2349, 0.7664]], "relaxed_in": "r²SCAN+U+rVV10 (U = 1 eV on Cr)", "starting_structure": "a calculated one from the Alexandria database"}, "ground_state": {"method": "r²SCAN+U+rVV10", "program": "dft", "energy_above_hull_meV_per_atom": 79, "magnetic_order": "antiferromagnetic"}, "notes_on_the_results": {"notes": ["Every transition is moved up by 1.03 eV, which makes the least direct gap 2.55 eV, as in HSE06. That is also its band gap.", "The transition across r²SCAN+U+rVV10's least direct gap is weak: its Kane energy 2|p|²/m is 0.04 eV, as a mean over polarisations. The first transition at that point whose mean Kane energy is 1 eV or more lies 2.87 eV higher.", "Some polarisation reaches 1 per μm at 2.55 eV, and at 3.85 eV all of them do, a spread of 1.30 eV. The first polarisation lies at 5° from a and the last at 27° from a, 31° apart. In between, the strongest absorption falls back to 0.89 per μm, at 2.72 eV.", "Up to 10 eV, the mean ε₂, smoothed by 0.1 eV, has peaks of 2.6 at 6.0 eV, 4.3 at 7.4 eV and 4.3 at 8.9 eV.", "The mean index rises by 0.0949 from 656 to 486 nm, for an Abbe number of 10.2, which doesn't count, since the crystal absorbs at or near those wavelengths.", "Sunlight (AM1.5G) offers 5.6 mA/cm² above the band gap of 2.55 eV, of which a film 500 nm thick on a mirror, with no reflection at its front, absorbs 3.3. With only the radiative loss of a perfect absorber with that gap, a film's efficiency would be 6.8%.", "The remaining notes are on the crystal's structure and ground state.", "The crystal's relaxation moved far from the starting structure."]}, "run_times": {"this_property": ["HSE06 single point with band energies (22 atoms, 16 k-points, bands at 6 k-points, spin-polarised): 94 s on 32 vCPUs (Intel Xeon).", "r²SCAN+U+rVV10 single point with independent-particle optics (22 atoms, 60 k-points, 30-point k-mesh for the optics, 229 bands, k·p interpolation between the k-points, spin-polarised): 74 s on 16 vCPUs (Intel Xeon).", "r²SCAN+U+rVV10 single point with independent-particle optics (22 atoms, 60 k-points, 1 k-point for the optics, 53 empty bands, spin-polarised): 57 s on 16 vCPUs (Intel Xeon).", "Together these used 85 vCPU-minutes."]}}